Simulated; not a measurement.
{"formula": "Ni5Si3", "space_group": "I4cm", "property": "Bader charges", "method": {"name": "r²SCAN, with Bader's analysis of the density", "program": "our DFT code", "known_error": "In our tests on over 100 crystals, our DFT code's and VASP's mean charges of an element differed by 0.01 e in the median, and by about 0.3 e at most, in perchlorates, where our DFT code's match a calculation with all the electrons."}, "notes": ["Sites are numbered by element in the order of the structure's list, and are given only where an element's atoms differ by 0.05 e or more.", "A Bader charge is not an oxidation state: in a salt it's usually smaller, and in an alloy it also counts how the atoms share the space.", "Our own script averages the atoms' charges, and gives any maximum of the density on a bond between two like atoms of a non-metal or metalloid to those atoms.", "Electrons between the atoms, as in an electride, count as an atom's unless the density has a maximum there."], "caution": "The crystal's structure or ground state is in some doubt; see the notes after the results.", "values": {"mean_charges_e": {"Ni": -0.28, "Si": 0.47}, "charges_of_unlike_sites_e": {"Ni1": -0.22, "Ni2": -0.3, "Si1": 0.6, "Si2": 0.4}, "mean_basin_volumes_Å3": {"Ni": 11.5, "Si": 11.0}}, "structure": {"cell": {"a": 8.476, "c": 5.04}, "sites": [["Ni", "4b", 0.5, 0, 0], ["Ni", "16d", 0.0721, 0.2137, 0.156], ["Si", "4a", 0, 0, 0.4096], ["Si", "8c", 0.1631, 0.6631, 0.2598]], "relaxed_in": "r²SCAN", "starting_structure": "a calculated one from the Alexandria database"}, "ground_state": {"method": "r²SCAN", "program": "our DFT code", "energy_above_hull_meV_per_atom": 53, "magnetic_order": "none"}, "notes_on_the_results": {"notes": ["The remaining notes are on the crystal's structure and ground state.", "Another structure of this formula, one built by analogy with a form of Ni₅Ge₃, in space group C2/c, lies 25 meV per atom below the crystal."]}, "run_times": {"this_property": ["Our DFT code, r²SCAN single point with Bader charges (16 atoms, 500 k-points): 1.8 min on 4 vCPUs (AMD EPYC)."]}}